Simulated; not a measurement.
{"title": "Cl• breaking the Si–Si back bond of (*Si)(*SiH)SiCl₂, on Si(110), with one H on each top Si atom (after 1 HCl)", "sort": "a radical's attack on a back bond", "process": "chemical etching, by neutral molecules or atoms in a vacuum, with no ions, light or solvent", "equation": "(*Si)(*SiH)SiCl₂ + Cl(g) → (*SiH)SiCl₃ + *Si•", "notation": "A star marks an atom that is bound to the rest of the solid, a dot a dangling bond, and (g) one molecule or atom in the gas.", "surface": "Si(110), with one H on each top Si atom. On the reacting Si atom, Cl took the place of H. The surface had already been through (*Si)(*SiH)₂SiCl + HCl(g) → (*Si)(*SiH)SiCl₂ + *SiH₂. Each earlier step gave the lowest such product that a search found, whatever its barrier.", "molecules": ["Cl, chlorine atom"], "series": [{"series": "A radical breaks one of a surface atom's bonds (the etchant: Cl; the surface: Si(110), with one H on each top Si atom; the site: 1; the atom's end groups: Cl₂; the atom's bonds to the solid: 2; the atom that the radical attacks: the reacting one; the earlier steps: 1 × HCl; the kind of bond: one to the solid)", "what_changes": "the bond", "here": "to *Si (a back bond)"}, {"series": "A radical breaks one of a surface atom's bonds (the etchant: Cl; the atom's end groups: Cl₂; the atom's bonds to the solid: 2; the atom that the radical attacks: the reacting one; the earlier steps: 1 × HCl; the kind of bond: one to the solid)", "what_changes": "the surface and its site, and where an atom has unlike bonds the one that breaks", "here": "Si(110), with one H on each top Si atom; site 1; (*Si)(*SiH)SiCl₂; bond to *Si (a back bond)"}, {"series": "A radical breaks one of a surface atom's bonds (the etchant: Cl; the surface: Si(110), with one H on each top Si atom; the site: 1; the atom's end groups at first: Cl; the atom that the radical attacks: the reacting one; the kind of bond: one to the solid; the earlier steps' gas: HCl)", "what_changes": "the number of earlier steps on that atom, and where an atom has unlike bonds the one that breaks", "here": "1, (*Si)(*SiH)SiCl₂, bond to *Si (a back bond)"}, {"series": "A radical breaks one of a surface atom's bonds (the etchant: X; the surface: Si(110), with one H on each top Si atom; the site: 1; the bond: to *Si (a back bond); the atom's end groups: X₂; the atom's bonds to the solid: 2; the atom that the radical attacks: the reacting one; the earlier steps: 1 × HX)", "what_changes": "the halogen X", "here": "Cl"}], "method": {"slab": "The slab was cut from the bulk crystal, with 5 atomic layers and an H-capped back. The lowest layer and its H are held. For this record DFT relaxed all but the 24 held atoms of the slab's 86 (Si₆₀H₂₄Cl₂), in a periodic cell of 11.53 by 10.87 Å at 90° (1.25 nm²) that is 25 Å high.", "dft": "Plane-wave PAW DFT, with a cutoff of 510 eV (around which the plane waves fade out), a 2×2 mesh of k-points shifted from Γ by 0.5 and 0.5 of a step, Gaussian smearing of 0.01 eV and a dipole correction. Each gas is one molecule in a box, at the same cutoff. Structures were converged on r²SCAN+rVV10's own forces, to 0.03 eV/Å unless a doubt says otherwise, by our optimiser, in which a learned potential only chooses the next point. Each energy is then a single point with a search for lower electronic states, magnetic ones included. The values in HSE06-D3(BJ), rev-vdW-DF2 and RPBE are such single points on r²SCAN+rVV10's structures, and not those methods' own minima or saddles. RPBE has no dispersion term, so can put a state that dispersion binds, as it does a large adsorbed molecule, far too high.", "search": "Paths were searched with the potential PET-MAD (PET-MAD-S 1.6, learned from r²SCAN without spin), with D3(BJ) added. From 1 choice of reacting atoms it relaxed 95 poses with the bonds half made, tried to climb from 2 of them to saddles, and drove the bonds from 26 other starts, and found 6 paths, repeats included. 2 of the lowest paths were then tried in DFT. A path, or another reaction altogether, may exist. Beside those counts, a second search from 21 new starts, with another learned potential, offered DFT no further path. Paths that begin after some other reaction were refused. Products with no other broken bond were also sought from every side of the bond. In a further try DFT led the etchant to the bond along 5 open lines, which PET-MAD had helped to choose. On a line, one of the etchant's atoms was held near points 0.2 Å apart while the rest relaxed roughly, and was then let go. Saddles were sought freely from the humps of any line that ended as asked. Of 5 starts, 1 gave the step's new bonds with no other change, and 4 took the etchant to another atom or bond. On 1 line of the former, the saddle that was found led elsewhere. That gave no whole path that could be used.", "zero_point_terms": "They are harmonic, from the vibrations of 10 atoms at and around the reacting bonds, with all the others held.", "warnings": "The optimiser's points go through the program's interface for dynamics, which can warn of a trajectory's energy whenever the search jumps to an unrelated structure. A real change of electronic state at a given structure shows against its single point, and is then listed as a doubt."}, "known_errors": ["For five abstractions of H from silanes and germane by H or Br atoms in the gas, whose measured activation energies are 0.03 to 0.22 eV, r²SCAN+rVV10 and HSE06-D3(BJ) gave no barrier, and CCSD(T) on r²SCAN+rVV10's paths was 67% too low, so all missed our mark. The highest step of one atom's removal didn't predict the measured activation energies of eight whole etches of Si and SiO₂, and missed our mark. Three of those, all by halogens or their atoms, had a stage for which no path to a stable product was found, and the other five were off by 0.8 eV on average (about 80%).", "In a random 44 steps with a whole barrier, a harder search from another seed moved that by a mean 0.04 eV (3%), and lowered no highest saddle by over 0.05 eV, but in two it found only a barrier 0.3 or 0.5 eV (5 or 48%) higher. Of eight with a partial or stray path, it lowered one by 1.05 eV (75% of those barriers' mean). Of 11 with no barrier, it gave a saddle in one. ", "Energies are electronic ones, extrapolated to no smearing, with no zero-point, thermal or entropy terms and no spin–orbit coupling. They hold for this slab and coverage, and the slab's size wasn't varied for this case.", "A surface that earlier steps prepared may not be in its lowest form. ", "So the lack of a path doesn't show that this step is hard.", "An earlier step can leave the site far uphill, by up to 4 eV on diamond and SiC and about 1 eV on H-ended (110) faces of Si and Ge. The next step can relieve that strain, which may then be half or more of its reaction energy."], "doubts": ["Semilocal DFT spreads an unpaired electron too widely, which usually lowers a radical's barriers, and can remove them.", "Spin–orbit coupling is left out. It lowers a free halogen atom more than a bound one, so energies from the gas are too low, slightly for Cl and most for I.", "Some of these results are doubtful; see the notes after them."], "reacting_bonds": {"mechanism_searched": "The radical binds to the reacting Si atom, and the bond parts. An attack on the bond's other atom is another step.", "where_the_product's_search_began": "directly", "bonds_to_form": ["Si49–Cl87"], "bonds_to_break": ["Si49–Si46"]}, "outcome": "No path for this step was found, so the barrier is unknown. The search ended thus: “It reacted in another way first.” The product is the lowest that a separate search with the potential found, relaxed by DFT. One line along which DFT led the etchant did end with the step's bonds made and parted, though it gave no saddle that leads there. In r²SCAN+rVV10 its rough points rose by up to 0.09 eV, and its top lay at -0.34 eV from the reactants apart. So from that line's start the barrier is probably no higher than that rise.", "values": [{"quantity": "barrier", "definition": "No path was found.", "eV": null}, {"quantity": "reaction energy", "definition": "The energy of the surface after the step less that of the reactants apart. It's negative where the step releases energy.", "eV": {"r²SCAN+rVV10": -3.19, "HSE06-D3(BJ)": -3.0, "rev-vdW-DF2": -3.08, "RPBE": -3.14}, "agreement": "The slab's 3 methods with dispersion agree on the sign, and span 0.19 eV, or 6% of r²SCAN+rVV10's value. RPBE, without dispersion, has the same sign as r²SCAN+rVV10.", "zero_point_term_to_add_eV": {"r²SCAN+rVV10": 0.04}}], "states": {"about": "All of these are r²SCAN+rVV10's, unless a key names another method. An atom's number is its place in the cell, and a bonded neighbour is any atom within about 1.3 times the sum of the covalent radii, which at a saddle can be a mere contact. Energies count from the surface before the step, with any arriving gas far away. Stiff vibrations are the harmonic ones above 1300 cm⁻¹, of the atoms around the reacting bonds alone. Bader's charges are left out where their basins were doubtful, and on a slab with covalent bonds between like atoms, where their signs can mislead. Löwdin's are on another scale, and are too positive by the electrons that their orbitals miss, as their mean shows. Atoms' moments are Hirshfeld's. A slab's gap and edges are those of the whole thin slab at its k-points, surface states and underside included, so they aren't the material's own. Those points omit Γ, so they can overstate even the slab's gap, and serve only to compare states. The dipole is the whole cell's, and is positive where its positive end is on top.", "in_order": [{"state": "the surface before the step", "is": "a minimum", "lengths_Å": {"Si49–Si46": 2.44}, "stiff_vibrations_per_cm": [2161], "bonded_neighbours_Å": {"Si46": "Si39 2.36, Si37 2.36, Si28 2.42, Si49 2.44", "Si49": "H86 1.91, Cl85 2.11, Cl84 2.11, Si56 2.36, Si46 2.44"}, "loewdin_charges_e": {"Si46": 0.0, "Si49": 0.62, "mean of all atoms": 0.04}, "gap_eV": {"r²SCAN+rVV10": 2.02, "HSE06-D3(BJ)": 2.46}, "band_edges_from_the_vacuum_eV": {"r²SCAN+rVV10": {"highest_filled": -5.55, "lowest_empty": -3.52}, "HSE06-D3(BJ)": {"highest_filled": -5.8, "lowest_empty": -3.34}}, "dipole_e_Å": -0.19}, {"state": "the arriving gas", "is": "an atom of Cl", "bonded_neighbours_Å": {"Cl87": "none"}, "loewdin_charges_e": {"Cl87": 0.01, "mean of all atoms": 0.01}, "moments_muB": {"molecule": 1.0, "Cl87": 1.0}}, {"state": "the surface after the step", "is": "a minimum", "energy_eV": -3.19, "lengths_Å": {"Si49–Cl87": 2.05, "Si49–Si46": 4.86}, "stiff_vibrations_per_cm": [2150], "bonded_neighbours_Å": {"Si46": "Si28 2.33, Si39 2.33, Si37 2.33", "Si49": "Cl87 2.05, Cl85 2.05, Cl84 2.06, Si56 2.35", "Cl87": "Si49 2.05"}, "loewdin_charges_e": {"Si46": 0.01, "Si49": 0.92, "Cl87": -0.21, "mean of all atoms": 0.04}, "moments_muB": {"cell": 1.0, "Si46": 0.55}, "gap_eV": {"r²SCAN+rVV10": 1.17, "HSE06-D3(BJ)": 1.52}, "band_edges_from_the_vacuum_eV": {"r²SCAN+rVV10": {"highest_filled": -5.43, "lowest_empty": -4.26}, "HSE06-D3(BJ)": {"highest_filled": -5.64, "lowest_empty": -4.12}}, "dipole_e_Å": -0.25, "other_bonds_since_the_reactants": "Si49–H86 parted"}]}, "structures": {"about": "Positions in Å of the reacting groups and the atoms that hold them, with the vacuum along +z. The minima and saddles are r²SCAN+rVV10's. The slab is periodic in its plane, so two bonded atoms may be printed a cell apart.", "the surface before the step": "Si28 5.76 4.04 11.18; Si37 3.80 1.29 13.09; Si39 7.67 1.35 13.03; Si46 5.72 2.67 13.18; Si49 5.36 3.78 15.32; Si56 3.76 5.48 14.96; Cl84 4.11 2.61 16.54; Cl85 6.84 3.82 16.82; H86 6.51 5.04 14.48", "the surface after the step": "Si28 5.77 4.08 11.05; Si37 3.83 1.36 12.98; Si39 7.68 1.34 12.97; Si46 5.76 2.66 12.90; Si49 4.60 4.92 17.04; Si56 3.48 5.67 15.11; Cl84 3.04 4.67 18.35; Cl85 5.56 3.11 16.92; H86 6.44 4.96 15.04; Cl87 5.85 6.26 17.95"}, "notes_on_the_results": {"doubts": ["By the surface after the step, Si49–H86 parted too. The equation doesn't show that, and the energies include it.", "One of the potential's lowest adsorbed complexes reacted as DFT relaxed it, by this step or another, so there may be a way with no barrier."]}, "run_times": ["r²SCAN+rVV10 relaxation, with the learned potential PET-MAD choosing the steps, 10 runs (84 to 87 atoms): 39 to 788 s each on 16 vCPUs (AMD EPYC, Intel Xeon).", "r²SCAN+rVV10 single point, with a search for lower electronic states, 10 runs (84 to 87 atoms): 61 to 285 s each on 16 vCPUs (AMD EPYC, AMD EPYC 9755, Intel Xeon).", "search for the lowest product with the learned potential PET-MAD and D3(BJ), 3 runs (86 to 87 atoms): 160 to 258 s each on 16 vCPUs (AMD EPYC, Intel Xeon).", "r²SCAN+rVV10 relaxation of a molecule in the DFT code, with the learned potential PET-MAD choosing the steps, 2 runs (1 to 2 atoms): 11 to 75 s each on 8 vCPUs (AMD EPYC).", "r²SCAN+rVV10 single point of a molecule in the DFT code, with a search for lower electronic states, 2 runs (1 to 2 atoms): 14 to 127 s each on 8 vCPUs (AMD EPYC).", "relaxations with the learned potential PET-MAD and D3(BJ) (86 atoms): 123 s on 8 vCPUs (Intel Xeon).", "search for the step's paths with the learned potential PET-MAD and D3(BJ), 2 runs (87 atoms): 2,112 to 4,057 s each on 16 vCPUs (AMD EPYC).", "starts for a second search with the learned potential PET-MAD and D3(BJ), 2 runs (87 atoms): 141 to 284 s each on 8 vCPUs (AMD EPYC, Intel Xeon).", "searches for saddles and their ends with a learned potential, and not DFT, 2 runs (87 atoms): 209 to 214 s each on one shared H100.", "r²SCAN+rVV10 search for saddles and their ends in the DFT code, with the learned potential PET-MAD choosing the steps (87 atoms): 6,105 s on 16 vCPUs (AMD EPYC).", "rev-vdW-DF2 single point of a molecule in the DFT code, with a search for lower electronic states (1 atoms): 102 s on 8 vCPUs (AMD EPYC).", "RPBE single point of a molecule in the DFT code, with a search for lower electronic states (1 atoms): 35 s on 8 vCPUs (AMD EPYC).", "HSE06-D3(BJ) single point of a molecule in the DFT code, with a search for lower electronic states (1 atoms): 33 s on 8 vCPUs (AMD EPYC).", "rev-vdW-DF2 single point, with a search for lower electronic states, 3 runs (86 to 87 atoms): 44 to 134 s each on 16 vCPUs (AMD EPYC, Intel Xeon).", "RPBE single point, with a search for lower electronic states, 3 runs (86 to 87 atoms): 26 to 85 s each on 16 vCPUs (AMD EPYC, AMD EPYC 9755).", "HSE06-D3(BJ) single point, with a search for lower electronic states, 3 runs (86 to 87 atoms): 15 to 18 s each on one H100.", "r²SCAN+rVV10 force constants by finite differences in the DFT code, 4 runs (86 to 87 atoms): 452 to 1,878 s each on 16 vCPUs (AMD EPYC, AMD EPYC 9755, Intel Xeon).", "r²SCAN+rVV10 force constants by finite differences in the DFT code (1 atoms): 80 s on 8 vCPUs (AMD EPYC).", "search for open lines to the bond with the learned potential PET-MAD and D3(BJ) (87 atoms): 879 s on 16 vCPUs (AMD EPYC).", "r²SCAN+rVV10 search for a direct attack in the DFT code, with the learned potential PET-MAD choosing the steps, 5 runs (87 atoms): 715 to 5,529 s each on 16 vCPUs (AMD EPYC, Intel Xeon).", "search for an intact product with the learned potential PET-MAD and D3(BJ) (87 atoms): 351 s on 16 vCPUs (AMD EPYC)."]}